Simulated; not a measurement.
{"formula": "SiS2", "space_group": "P2_1/c", "property": "a calculation that gave no result", "of": {"calculation": "a search for hops in a learned potential", "settings": {"ion": "S", "by": "interstitial"}}, "method": {"name": "a search for hops in a learned potential, for the crystal as relaxed in r²SCAN+rVV10", "program": "UPET 0.3.1, and the DFT code"}, "notes": ["The remaining notes are on the crystal's structure and ground state.", "The gap in r²SCAN+rVV10 is typically 20 to 30% too narrow, by our tests."], "structure": {"cell": {"a": 6.192, "b": 7.814, "c": 5.843, "beta": 103.78}, "sites": [["Si", "4e", 0.1223, 0.1352, 0.1171], ["S", "4e", 0.2286, 0.6065, 0.5115], ["S", "4e", 0.2521, 0.1412, 0.4903]], "relaxed_in": "r²SCAN+rVV10", "starting_structure": "a calculated one from the Materials Project"}, "ground_state": {"method": "r²SCAN+rVV10", "program": "dft", "energy_above_hull_meV_per_atom": 0, "magnetic_order": "none"}, "notes_on_the_results": {"notes": ["No barrier is given for interstitial S, since the search in the learned potential failed to reach the saddle of a hop that may decide the barrier, and a second search, in PET-OMat, gave no sound path either. So DFT had no sound path to calculate. The search ran in the learned potential PET-MAD, in a supercell of 48 atoms that repeats every 10.8 Å, with the crystal's lattice held. The interstitial and its saddles were then relaxed again in a cell of 288 atoms (19.5 Å), whose energies are given. The potential has no notion of charge. The interstitial can rest in several forms. Form A is a pair of S atoms 2.06 Å apart that share one S1 site. Form B, which is 0.19 eV higher, is a pair of S atoms 2.05 Å apart that share one S1 site. Form C, which is 0.48 eV higher, is a pair of S atoms 2.05 Å apart that share one S2 site. Form D, which is 0.54 eV higher, is a pair of S atoms 2.88 Å apart that share one S1 site. Energies are counted from the interstitial's lowest form. The interstitial's lowest hops are one from form A to form B, in which the interstitial only turns in place, 2 atoms moving by 1.33 and 1.16 Å, with its saddle at 0.38 eV; one from form C to form D, in which 3 atoms move together, by 1.40, 1.11 and 0.78 Å, at 1.24 eV; one from form B to form B, in which 3 atoms move together, by 2.17, 1.13 and 1.04 Å, at 1.48 eV; one from form A to form D, of 1.36 Å, at 1.58 eV; one from form A to form C, in which 3 atoms move together, by 2.15, 1.04 and 0.94 Å, at 1.60 eV. Of 33 candidate hops, 7 were followed to a saddle. As the potential relaxes them, without DFT, the hops that it followed to a saddle cross the crystal along c at 1.48 eV, which is at best an upper limit. That figure doesn't count as a value. Halfway along, and roughly relaxed by the potential in the smaller cell, 2 hops whose saddles weren't reached lie at 0.87 eV and 0.95 eV. The search broke down there, so that is no result. The search was then repeated with PET-OMat as the potential. As the potential relaxes them, without DFT, the hops that it followed to a saddle cross the crystal along c at 1.44 eV, which is at best an upper limit. That figure doesn't count as a value. Halfway along, and roughly relaxed by the potential in the smaller cell, 2 hops whose saddles weren't reached lie at 0.75 eV and 0.89 eV. The search broke down there, so that is no result. Every barrier, place, length and energy here, but the perfect crystal's, comes from structures that the learned potential relaxed and DFT didn't. Fixed settings of the search for hops, unless a run says otherwise: BFGS relaxes the defect's forms to 0.015 eV/Å or for 150 steps, whichever comes first. Each hop is first relaxed halfway along, in up to 5 of the roomiest ways past the atoms in between. Only hops that may bear on a barrier, and a few more, get a band, by one of those ways. Another way gets one only if its middle lies below that band's top, so a lower way can be missed. A band starts with 5 to 9 images between its ends, and has springs of 1 eV/Å² and the improved tangent. FIRE moves it to 0.3 eV/Å or for 25 steps, and then, with its top image climbing and looser limits for the others, to 0.04 eV/Å or for 80 steps. A band that passes a resting place is split there. A top image that hasn't settled is then moved on its own, by BFGS. A hop is given up if its ends relax to other places, if over 0.12 eV/Å is left on its top image, or if an atom jumps over 2.2 Å between images. In a larger cell BFGS relaxes each form and saddle to 0.01 eV/Å or for 110 steps, with a saddle kept from moving along its band. Any band still running 120 minutes into the search is stopped, and so is any relaxation at 180 minutes. Within one search, any second potential only recalculates the energies, with no atom moved, and its figures aren't given here."]}, "run_times": {"this_calculation": ["The learned potential PET-MAD, relaxations and nudged elastic bands for an interstitial's hops, then single points of the smaller cell in PET-OMat (49 atoms, at least 7 paths, minima and saddles relaxed again with 289 atoms): 21 min on 16 vCPUs (AMD EPYC).", "The learned potential PET-OMat, relaxations and nudged elastic bands for an interstitial's hops, then single points of the smaller cell in PET-MAD (49 atoms, at least 5 paths, minima and saddles relaxed again with 289 atoms): 19 min on 16 vCPUs (AMD EPYC).", "Together these used 11 vCPU-hours."]}}